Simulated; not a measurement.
{"formula": "Na2ZnGe", "space_group": "Cmcm", "property": "phonon-limited electrical resistivity", "method": {"name": "An attempt at harmonic phonons and their coupling to the electrons by linear response in r²SCAN, without spin–orbit coupling, and then at the Boltzmann equation, whose result our own script scales to the converged plasma energy", "program": "dft", "known_error": "In our tests it gave 0.35 to 1.6 times the measured resistivities of 37 compounds, and typically 0.85 times. Those runs had passed the checks that this one failed."}, "notes": ["The DFT code relaxed the crystal again in r²SCAN, where its volume is the same. Linear response gave its harmonic phonons and their coupling to the electrons, on a mesh that stands for a supercell 12 Å wide. The electrons' smearing of 0.4 eV, with which the phonons were calculated, can hide a weak charge-density wave. For the sums over the Fermi surface, the phonons and their coupling were interpolated onto a much denser mesh."], "caution": "Some of these results are doubtful; see the notes after them.", "values": {"resistivity_300K_microohm_cm": null}, "structure": {"cell": {"a": 9.146, "b": 7.387, "c": 5.43}, "sites": [["Na", "8g", 0.1743, 0.3579, 0.25], ["Zn", "4a", 0, 0, 0], ["Ge", "4c", 0, 0.7316, 0.25]], "relaxed_in": "r²SCAN", "starting_structure": "a measured one from the Crystallography Open Database"}, "ground_state": {"method": "r²SCAN", "program": "dft", "energy_above_hull_meV_per_atom": 0, "magnetic_order": "none"}, "notes_on_the_results": {"notes": ["No value is given. It is a semimetal or a poor metal, with a plasma energy of 0.7 eV in r²SCAN, whose few carriers depend too much on the functional and the mesh.", "The run's numbers follow all the same. They may be far off.", "By the Boltzmann equation, phonons give a perfect crystal 117 μΩ cm at 300 K, as the inverse of its mean conductivity. It is 89.8 along a, 324 along b and 86.9 along c.", "Carriers, in r²SCAN: a plasma energy of 0.70 eV, 0.06 states per eV per atom at the Fermi level, and a root mean square speed of 0.26 × 10⁶ m/s. The plasma energy is a root mean square over directions. It is 0.704 along a, 0.421 along b and 0.888 along c.", "Scattering: λ = 0.07, and λ_tr = 0.06 with each collision counted by how much it turns the current. Half of λ_tr comes from phonons under 13.9 meV. The lifetime, by Drude's formula, is 86.1 fs.", "In μΩ cm, the resistivity is 1207 λ_tr over the square of the plasma energy in eV, times 0.96 for how fully 300 K excites the phonons, and times 0.76 for the rest: the current favours the states that scatter least, and the bands change within kT of the Fermi level. With only the temperature and the phonons' excitation changed, as in Ziman's formula, it rises by 0.357% per K at 300 K, and falls to 19.9 μΩ cm at 77 K, where that formula errs high. Half of the resistivity at 77 K comes from phonons under 13.5 meV.", "The mean free path, weighted by the current, is 33.2 nm. A square wire 8 nm wide along c, the best of three directions at right angles, would have 214 μΩ cm, if its walls scatter every electron diffusely. That isn't converged, so it isn't among the values.", "By Drude's formula, the resistivity is scaled from the plasma energy on the Fermi surface's mesh to the converged one. The mean free path isn't scaled, and its change with the mesh isn't given. With an eighth of the points on the mesh for the Fermi surface, the resistivity comes out 7% higher, and changes by up to 10% along single directions, and the wire's differs by 43%. The density of states on the mesh for the Fermi surface is 4% below the converged one, so λ is probably about as much too low. The figure that is given for the states at the Fermi level is the converged one, and not the mesh's. The phonons' own mesh wasn't refined. At q = (0.5, 0.5, 0) and q = (0.5, 0.5, 0.5) in the reciprocal axes of the cell that is given, where a distortion would double the primitive cell, the phonons are merely interpolated, so an instability there could be missed.", "The remaining notes are on the crystal's structure and ground state.", "Learned potentials relaxed some other structures of this formula and put them higher, and DFT didn't calculate them, so one may still be lower."]}, "run_times": {"this_property": ["r²SCAN single point, 2 runs (8 atoms): 7 s (54 k-points) and 23 s (490 k-points) on 4 vCPUs (Intel Xeon).", "r²SCAN relaxation (8 atoms, 200 k-points, 2 steps): 6 s on 16 vCPUs (Intel Xeon).", "r²SCAN DFPT electron–phonon coupling with its ground state, Boltzmann resistivity and Eliashberg equations (8 atoms, 216 k-points, 8-point q-mesh, 4,096-point fine k- and q-mesh): 44 min on 60 vCPUs (Intel Xeon).", "Together these used 44 vCPU-hours."]}}